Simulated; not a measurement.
{"formula": "SrCoRhGe2", "space_group": "I-4m2", "property": "magnetic moments under pressure", "method": {"name": "r²SCAN, from cells of slightly less and more volume with the shape and atoms relaxed, at 0 K", "program": "dft", "known_error": "In our tests of r²SCAN on three strongly magnetic metals, the net moment's fall with pressure was within 12% of the measured one in two of them, but three times too small in YFe₂, and in 29 crystals whose d ln m/d ln V was 1 or more, another meta-GGA found no magnetic order in half, and typically differed by a factor of two in the rest."}, "notes": ["The remaining notes are on the crystal's structure and ground state.", "r²SCAN puts the magnetic metals Cr, Fe and Co too low in energy beside many of their compounds, so one that has been made can seem unstable, most of all where that element is among its competing phases."], "caution": "The crystal's structure or ground state is in some doubt; see the notes after the results.", "values": {"log_moment_slope_with_log_volume": 6.22, "hydrostatic_bulk_modulus_GPa": 75.4}, "structure": {"cell": {"a": 4.107, "c": 10.884}, "sites": [["Sr", "2a", 0, 0, 0], ["Co", "2c", 0, 0.5, 0.25], ["Rh", "2d", 0, 0.5, 0.75], ["Ge", "4e", 0, 0, 0.3637]], "relaxed_in": "r²SCAN", "starting_structure": "a calculated one from the Open Quantum Materials Database"}, "ground_state": {"method": "r²SCAN", "program": "dft", "energy_above_hull_meV_per_atom": 30, "magnetic_order": "antiferromagnetic"}, "notes_on_the_results": {"notes": ["With 2% less and more volume (steps of 0.02 in ln V), and the shape and atoms relaxed, in the same magnetic order, the pressure changes by +1.61 and −1.40 GPa, which is a bulk modulus of 75.4 GPa. Each 1% of volume changes a by 0.20% and c by 0.60%.", "The integral of the spin density's size, which is 0.20 μB per atom, changes by −13.55% when squeezed and by +11.32% when stretched, so d ln m/d ln V is 6.22.", "The remaining notes are on the crystal's structure and ground state.", "Only some starts reach its moments, and DFT often gives such a metal moments that the real one lacks, so this one's may not be real."]}, "run_times": {"this_property": ["r²SCAN relaxation in a fixed cell, 9 runs (10 atoms, 525 k-points, spin-polarised): from 43 s (3 steps) to 2.3 min (4 steps) on 16 vCPUs, summing to 13 min."]}}